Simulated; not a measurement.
{"formula": "KCo5S8", "space_group": "C2/m", "property": "spin–orbit splittings at the band edges", "method": {"name": "r²SCAN with spin–orbit coupling", "program": "dft", "known_error": "In our tests on 11 semiconductors with no atom heavier than tellurium, r²SCAN's split-off energies were typically 5% under the measured ones (in Carrier and Wei, arXiv:cond-mat/0403409), while its gaps are usually too narrow, and its spin splittings have had only one test against measurement (Sakano et al., arXiv:1205.3005)."}, "notes": ["The bands, and so the gap, were made self-consistent with spin–orbit coupling, with no atom moved.", "The crystal has an inversion, which with time reversal keeps every level twofold, so no band's spins are split.", "Coordinates of k are in the reciprocal axes of the conventional cell."], "caution": "The crystal's structure or ground state is in some doubt; see the notes after the results.", "values": {"r²SCAN_gap_without_the_coupling_eV": 0.49, "r²SCAN_gap_with_the_coupling_eV": 0.49, "valence_top_at": "near k = (0.72, 0, 0.26)", "conduction_bottom_at": "near k = (0.02, 0.4, −0.5)", "valence_spin_splitting_meV": 0, "valence_spin_splitting_coefficient_α_eV_Å": 0, "conduction_spin_splitting_meV": 0, "conduction_spin_splitting_coefficient_α_eV_Å": 0}, "structure": {"cell": {"a": 17.245, "b": 3.332, "c": 8.204, "beta": 106.6}, "sites": [["K", "2a", 0, 0, 0], ["Co", "2d", 0, 0.5, 0.5], ["Co", "4i", 0.1591, 0, 0.4737], ["Co", "4i", 0.2035, 0, 0.8263], ["S", "4i", 0.0779, 0, 0.6353], ["S", "4i", 0.2608, 0, 0.3459], ["S", "4i", 0.3242, 0, 0.0184], ["S", "4i", 0.4151, 0, 0.6674]], "relaxed_in": "r²SCAN", "starting_structure": "a calculated one from the Alexandria database"}, "ground_state": {"method": "r²SCAN", "program": "dft", "energy_above_hull_meV_per_atom": 13, "magnetic_order": "none"}, "notes_on_the_results": {"notes": ["Without the coupling, neither edge is a threefold level that lies clear of the other bands, so no split-off energy is given.", "The remaining notes are on the crystal's structure and ground state.", "In r²SCAN, a gap as narrow as this crystal's is often half the real one, or less."]}, "run_times": {"this_property": ["r²SCAN+SOC single point with band energies (14 atoms, 80 k-points, with a search for the band edges over many further k-points): 44 s on 16 vCPUs (Intel Xeon)."]}}